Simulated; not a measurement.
{"formula": "GdCuS2", "space_group": "P2_1/c", "property": "electronic permittivity and Born charges", "method": {"name": "HSE06 perturbation theory, with the ions held, on the structure from r²SCAN, in its magnetic order", "program": "dft", "known_error": "In our tests of HSE06 on 15 magnetic insulators, beside four in which it gave no value or didn't finish, the electronic permittivity was typically 6% from the measured one, and no crystal's mean error was much over 10%, except in two compounds of Eu, whose values were 20 and 51% too high."}, "notes": ["The indices and the reflectance, at normal incidence, hold well below the gap and above the vibrations, and the polarisability is by Clausius and Mossotti's relation. A single permittivity is a mean over directions, and the single index and the reflectance follow from the mean electronic permittivity. The principal indices are listed lowest first, and the birefringence is their spread.", "Tensors have x along a and y in the plane of a and b, and a Born tensor is that of the atom at its site's listed position, with a row for each direction of the field. An element's sites are numbered in the structure's order.", "The structure's stability wasn't tested in HSE06.", "The remaining notes are on the crystal's structure and ground state.", "The gap in r²SCAN is typically 20 to 30% too narrow, by our tests.", "r²SCAN can choose the wrong magnetic order, or give one to a crystal that really has none."], "caution": "Some of these results are doubtful; see the notes after them.", "structure": {"cell": {"a": 6.417, "b": 7.047, "c": 6.761, "beta": 97.59}, "sites": [["Gd", "4e", 0.1924, 0.0505, 0.3019], ["Cu", "4e", 0.4188, 0.6579, 0.4464], ["S", "4e", 0.0789, 0.7268, 0.4975], ["S", "4e", 0.412, 0.1153, 0.7209]], "relaxed_in": "r²SCAN", "starting_structure": "a measured one from the Crystallography Open Database"}, "values": {"electronic_permittivity": 7.57, "refractive_index": 2.75, "principal_refractive_indices": [2.69, 2.78, 2.782], "birefringence": 0.091, "reflectance_below_the_gap": 0.218, "electronic_polarisability_Å3_per_formula_unit": 12.4, "electronic_permittivity_tensor": [[7.26, 0, -0.1], [0, 7.73, 0], [-0.1, 0, 7.72]], "born_charges_e": [{"site": "Gd", "mean": 4.16, "tensor": [[4.09, -0.15, 0.01], [-0.21, 4.49, -0.02], [0.05, 0.2, 3.92]]}, {"site": "Cu", "mean": 0.73, "tensor": [[0.5, -0.01, 0.03], [0.03, 0.69, 0.23], [0.02, 0.17, 1.0]]}, {"site": "S1", "mean": -2.47, "tensor": [[-2.32, 0.09, 0.13], [0.04, -2.72, 0.16], [0.03, 0.27, -2.37]]}, {"site": "S2", "mean": -2.42, "tensor": [[-2.26, 0.44, -0.17], [0.66, -2.46, -0.01], [-0.11, -0.08, -2.55]]}]}, "ground_state": {"method": "r²SCAN", "program": "dft", "energy_above_hull_meV_per_atom": 0, "magnetic_order": "antiferromagnetic", "kind_of_order_is_decided_in_this_method": false}, "notes_on_the_results": {"notes": ["Where the gap without exact exchange is narrow or closed, as it is here, HSE06's electronic permittivity can be far off.", "The remaining notes are on the crystal's structure and ground state.", "Learned potentials relaxed some other structures of this formula and put them higher, and DFT didn't calculate them, so one may still be lower.", "The magnetic order is undecided, since the lowest states are too close to rank with confidence.", "The gap depends on the order: in r²SCAN and on the same k-points, another state, with a net moment of 3.5 μB per formula unit, has a gap that is 0.09 eV narrower."]}, "run_times": {"this_property": ["HSE06 single point (16 atoms, 36 k-points, spin-polarised): 66 s on 16 vCPUs (AMD EPYC).", "HSE06 DFPT permittivity and Born charges with their ground state (16 atoms, 36 k-points, further k-points of its own for the field's response, spin-polarised): 15 min on 32 vCPUs (AMD EPYC).", "Together these used 8.2 vCPU-hours."]}}